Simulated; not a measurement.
{"formula": "KTl3Br4", "space_group": "Cmmm", "property": "relaxed structure and formation energy", "method": {"name": "r²SCAN+rVV10", "program": "our DFT code"}, "notes": ["A learned potential took the relaxation's first steps, and DFT finished it. No distortion of lower symmetry was looked for, except any that an order of spins or orbitals brings, so the crystal may be unstable against one.", "The values with spin–orbit coupling rest on a further run, with no atom moved. All the others leave it out. In our tests on six compounds, our DFT code and VASP differed by 0.01 eV per atom on average in the coupling's effect on the formation energy.", "The hull is built from a list of measured and predicted phases of these elements, in the same method. Most of those were relaxed by a learned potential and then loosely by DFT, which in a few left the potential's cell as it was.", "Without spin–orbit coupling, which lowers free atoms of Tl, Pb, Bi and Po, the cohesive energy is too high.", "A label such as Tl1 counts that element's sites, in the structure's order.", "The formation energy is relative to bcc K, hcp Tl and solid Br₂.", "Our list of phases has no other structure of this formula, so none was compared.", "Without spin–orbit coupling, the gap in r²SCAN+rVV10 of a halide of Tl or Pb is typically about 10% too narrow.", "With spin–orbit coupling a gap in r²SCAN+rVV10 is usually too narrow, so it needn't be nearer the real one than the gap without."], "structure": {"cell": {"a": 9.35, "b": 13.176, "c": 4.644}, "sites": [["K", "2a", 0, 0, 0], ["Tl", "2b", 0.5, 0, 0], ["Tl", "4f", 0.25, 0.25, 0.5], ["Br", "4h", 0.2451, 0, 0.5], ["Br", "4i", 0, 0.2473, 0]], "relaxed_in": "r²SCAN+rVV10", "before_relaxation": {"source": "a calculated one from the Alexandria database", "space_group": "Cmmm", "cell": {"a": 9.528, "b": 13.453, "c": 4.756}, "sites": [["K", "2a", 0, 0, 0], ["Tl", "2b", 0.5, 0, 0], ["Tl", "4f", 0.25, 0.25, 0.5], ["Br", "4h", 0.2467, 0, 0.5], ["Br", "4i", 0, 0.2478, 0]]}}, "values": {"formation_energy_eV_per_atom": -1.185, "energy_above_hull_meV_per_atom": 26, "cohesive_energy_eV_per_atom": 2.92, "band_gap_eV": 2.5, "gap_is_direct": false, "least_direct_gap_eV": 2.52, "density_g_per_cm3": 5.64, "volume_Å3_per_atom": 35.76, "magnetic_order": "none", "formation_energy_with_spin_orbit_eV_per_atom": -1.12, "band_gap_with_spin_orbit_eV": 2.18, "least_direct_gap_with_spin_orbit_eV": 2.19, "dimensions_of_bonding": 3, "is_polar": false, "nearest_neighbours_Å": {"K–Br": 3.26, "Tl–Br": 3.29}, "neighbours": {"K": "6 Br at 3.26 Å [KBr₆ octahedron]", "Tl1": "6 Br at 3.33 Å [TlBr₆ octahedron]", "Tl2": "6 Br (2 at 3.29 and 4 at 3.30 Å) [TlBr₆ octahedron]", "Br1": "2 K at 3.26 Å and 4 Tl (2 at 3.29 and 2 at 3.33 Å)", "Br2": "1 K at 3.26 Å and 5 Tl (4 at 3.30 and 1 at 3.33 Å)"}, "lowest_mixture_of_other_formulas": [{"formula": "TlBr", "space_group": "Pm-3m", "share_of_atoms": 0.75, "formation_energy_eV_per_atom": -0.954, "structure_is_from": "the Materials Project"}, {"formula": "KBr", "space_group": "Fm-3m", "share_of_atoms": 0.25, "formation_energy_eV_per_atom": -1.979, "structure_is_from": "the Materials Project"}], "energy_above_that_mixture_meV_per_atom": 26}, "notes_on_the_results": {"notes": ["Through its 6 Br, Tl1 shares edges with 10 Tl. Through its 6 Br, Tl2 shares edges with 8 Tl, and corners with 6 Tl (Tl–Br–Tl 178 to 179°). That count leaves out K.", "The relaxed crystal is itself among the listed phases, one from Alexandria.", "No moments survive from a start with parallel spins.", "The band gap is indirect, from Γ to the zone-boundary point k = (0, 1, 0.5). The least direct gap lies at the zone-boundary point k = (0, 1, 0.5). Here k is in the reciprocal axes of the conventional cell."], "on_the_method": {"known_error": "On compounds with a large volume per atom in our tests, it missed measured formation enthalpies by 0.06 eV per atom and volumes by 1.7% on average. Its competing phases and elements may have used any of our builds. Put on one zero, their energies agreed within 0.13 meV per atom in nine of ten, but about one magnetic run in fifty ended in another state."}}, "run_times": {"relaxation_and_ground_state": ["The learned potential PET-MAD, first guess at the structure, which DFT may not use (8 atoms): 15 s on 4 vCPUs (AMD EPYC).", "Our DFT code, r²SCAN+rVV10 single point, 2 runs (8 atoms): 5 s (24 k-points) and 12 s (32 k-points, spin-polarised) on 4 vCPUs.", "Our DFT code, r²SCAN+rVV10 relaxation (8 atoms, 32 k-points, 5 steps): 11 s on 4 vCPUs (AMD EPYC).", "Our DFT code, r²SCAN+rVV10 relaxation (8 atoms, 128 k-points, 4 steps): 10 s on 16 vCPUs (Intel Xeon).", "Our DFT code, r²SCAN+rVV10 single point with band energies (8 atoms, 32 k-points, bands at 79 k-points): 6 s on 16 vCPUs (AMD EPYC).", "Our DFT code, r²SCAN+rVV10 single point with band energies (8 atoms, 32 k-points, bands at 27 k-points): 11 s on 4 vCPUs (Intel Xeon).", "Our DFT code, r²SCAN+rVV10+SOC single point with band energies, 2 runs (8 atoms, 24 k-points): 6 s (bands at 9 k-points) and 12 s (with a search for the band edges over many further k-points) on 16 vCPUs (AMD EPYC).", "Together these used 13 vCPU-minutes."]}}